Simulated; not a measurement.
{"formula": "IrPdB", "space_group": "Fdd2", "property": "orbital make-up of the electronic states", "method": {"name": "r²SCAN, with Löwdin's projections of the states", "program": "our DFT code", "known_error": "In our tests on 61 crystals, our DFT code and VASP agreed within 0.05 eV on a centre and 1 point on a share nine times in ten, but another choice of orbitals often changes a share by 10 to 60% of itself, and typically moves a centre by 0.1 eV, or by 0.3 for an early metal's d and 0.7 for a metal's p."}, "notes": ["Our DFT code projects the states on free atoms' orbitals, made orthogonal by Löwdin's method, and our own script averages over energy, so counts and shares are approximate.", "A shell's centre is the mean energy of the middle 80% of its filled states, over all its element's atoms, and its marks are the means around their 10% and 90% points. Its count includes its share of the bonds, so a formally empty shell has one too.", "Energies are from the Fermi level, and states are counted down to −12 eV, or −17 for B 2p. A shell may have gaps between its marks, so its centre is a mean and needn't be a level. Weight in a distant band can pull a mark far out, and the centre too.", "Densities of states are of both spins, and are converged to about 5%, except beside narrow peaks and in dips. Those at the Fermi level are averaged over about 0.1 eV, so beside a steep edge they take in its tail.", "The rest of the states lies in shells that aren't named, such as most elements' outer s, or in no orbital, as between the atoms. Most metals' empty p shells aren't projected on, so their neighbours' counts and shares take in part of that weight.", "These states are calculated without spin–orbit coupling, which would split Ir 5d."], "values": {"filled_shells": {"Ir 5d": {"electrons_per_atom": 7.8, "centre_eV": -3.72, "lower_mark_eV": -7.1, "upper_mark_eV": -0.9}, "Pd 4d": {"electrons_per_atom": 9.2, "centre_eV": -2.86, "lower_mark_eV": -5.3, "upper_mark_eV": -0.9}, "B 2p": {"electrons_per_atom": 2.5, "centre_eV": -4.99, "lower_mark_eV": -7.1, "upper_mark_eV": -1.9}}, "states_at_the_fermi_level_per_eV_per_atom": 0.41, "mean_states_per_eV_per_atom_in_ranges_from_the_fermi_level": {"−1.5 to 0 eV": 0.85, "−0.3 to 0 eV": 0.43, "0 to 0.3 eV": 0.4, "0 to 1.5 eV": 0.28}, "shares_at_the_fermi_level_percent": {"Ir 5d": 42, "Pd 4d": 38, "B 2p": 8, "the rest": 12}, "states_at_the_fermi_level_per_eV_per_atom_of_its_element": {"Ir 5d": 0.51, "Pd 4d": 0.47, "B 2p": 0.099}}, "structure": {"cell": {"a": 8.793, "b": 10.174, "c": 6.645}, "sites": [["Ir", "16b", 0.0121, 0.1328, 0], ["Pd", "16b", 0.0878, 0.1148, 0.5909], ["B", "16b", 0.0604, 0.236, 0.2679]], "relaxed_in": "r²SCAN", "starting_structure": "a measured one from the Crystallography Open Database"}, "ground_state": {"method": "r²SCAN", "program": "our DFT code", "energy_above_hull_meV_per_atom": 0, "magnetic_order": "none"}, "notes_on_the_results": {"notes": ["Within 1.5 eV of the Fermi level the density of states, per eV and atom and averaged over about 0.1 eV, is highest (1.24) at −1.35 eV. Within 1.5 eV of the Fermi level it is lowest (0.18) at +1.05 eV."]}, "run_times": {"this_property": ["Our DFT code, r²SCAN single point with density of states (12 atoms, 8×8×8 k-mesh, 14×14×14 k-mesh for the density of states): 61 s on 16 vCPUs (AMD EPYC)."]}}